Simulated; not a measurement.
{"formula": "Rb2PdF6", "space_group": "Fm-3m", "property": "point defect", "of": {"defect": "F vacancy"}, "method": {"name": "DD-RSH-CAM supercell at one k-point, with the atoms held where r²SCAN left them after a search in PBEsol, and corrected for its size", "program": "VASP 6.6.1, with our DFT code for the band gap and the permittivities, and pydefect 0.10.1 for the correction", "known_error": "Seven anion vacancies' levels were 0.2 eV from measured ones on average."}, "notes": ["Charges from +1 to −1 were calculated, in a supercell of 54 atoms whose images lie 10.5 Å apart. There, at one mean-value k-point, away from Γ, VASP relaxed five defect structures with PBEsol, and then, with r²SCAN, the best at each charge that the defect held. A relaxation stops, often at its first step in the second functional, once it is predicted to gain under 4 meV more in the first or 8 meV in the second, and that gain is counted. One that runs out of steps may have up to 50 meV left. The size correction (after Kumagai and Oba) uses a static permittivity of 4.9.", "VASP then ran DD-RSH-CAM on three of the defect's structures and on the perfect cell, with the atoms held. Those are the states that were stable in r²SCAN or might become so, and the hybrid hasn't tested any other charge. The valence-band top is the perfect cell's highest level, moved by r²SCAN's step from its k-point to the true top, and the gap of 9.2 eV is DD-RSH-CAM's by our DFT code. DD-RSH-CAM's share of exact exchange falls from 100% at short range to 44% at long range, which is the inverse of the crystal's electronic permittivity, and is half way between at 0.3 Å. Where a band edge is made of d levels whose shell isn't full, DD-RSH-CAM's gap can be far too wide: by 1 to 3 eV in the monoxides from MnO to NiO (Liu et al., 2020, J. Phys.: Condens. Matter 32, 015502). In our tests it is 0.7 eV too wide in TiO₂, whose shell is empty, and in LiCoO₂, whose cobalt has no moment, it is 6.5 eV where HSE06 gives 4.2.", "The remaining notes are on the crystal's structure and ground state.", "In our tests on compounds of Rh, Ir, Pd, Pt or Au with oxygen or a halogen, the gap in r²SCAN was typically 30 to 50% narrower than HSE06's, which may itself be too wide."], "caution": "Some of these results are doubtful; see the notes after them.", "structure": {"cell": {"a": 8.538}, "sites": [["Rb", "8c", 0.25, 0.25, 0.25], ["Pd", "4a", 0, 0, 0], ["F", "24e", 0.2246, 0, 0]], "relaxed_in": "r²SCAN", "starting_structure": "a calculated one from the Materials Project"}, "values": {"host_band_gap_eV": 9.17, "stable_charges": [1, 0, -1], "transition_levels": [{"charges": "+1/0", "above_valence_band_eV": 3.83, "below_conduction_band_eV": 5.35}, {"charges": "0/-1", "above_valence_band_eV": 7.71, "below_conduction_band_eV": 1.46}]}, "ground_state": {"method": "r²SCAN", "program": "our DFT code", "energy_above_hull_meV_per_atom": 0, "magnetic_order": "none"}, "notes_on_the_results": {"notes": ["As the Fermi level rises through the gap, the defect's charge goes from +1 to 0, then −1. (+1/0) lies 3.83 eV above the valence-band top and 5.35 eV below the conduction-band bottom. (0/−1) lies 7.71 eV above the valence-band top and 1.46 eV below the conduction-band bottom.", "Counting from the valence-band top, the study from r²SCAN's energies, in HSE06's gap of 4.6 eV, has (+1/0) at 1.40 eV; (0/−1) at 4.33 eV. That puts (+1/0) 3.21 eV and (0/−1) 0.28 eV below HSE06's conduction-band bottom.", "At a charge of +1, its nearest Pd (at first 1.92 Å away) moves about 0.05 Å inwards. At a charge of 0, with one unpaired electron and 73% of the atoms' spin on one Pd, its nearest Pd (at first 1.92 Å away) moves about 0.15 Å inwards. At a charge of −1, its nearest Pd (at first 1.92 Å away) moves about 0.3 Å inwards.", "At a charge of −1, DD-RSH-CAM leaves a force of 1.9 eV/Å, net of any in the perfect cell, on an atom, so that state might gain up to some tenths of an eV by relaxing.", "In the study in r²SCAN, the last electron at a charge of −1 is bound hardly more deeply, if at all, than one that traps itself in the perfect crystal, which gains 1.33 eV with its self-interaction avoided. So it may belong or pass to the host, and that charge may not be stable.", "Another form of this crystal is 2 meV per atom lower, so this one may be unstable to a distortion that this supercell can't hold."]}, "run_times": {"this_property": ["Our DFT code, r²SCAN DFPT permittivity and Born charges with their ground state (9 atoms, 5×5×5 k-mesh, further k-points of its own for the field's response): 15 s on 4 vCPUs (AMD EPYC).", "Our DFT code, RPA@r²SCAN dielectric matrix at one q-point with its ground state (9 atoms, 4 k-points, 649 empty bands, 150 eV screening cutoff): 7 s on 16 vCPUs (AMD EPYC).", "Our DFT code, DD-RSH-CAM single point (9 atoms, 4×4×4 k-mesh): 14 s on 16 vCPUs (AMD EPYC).", "Our DFT code, r²SCAN single point (9 atoms, 4×4×4 k-mesh): 6 s on 4 vCPUs (AMD EPYC).", "Our DFT code, HSE06 single point (9 atoms, 4×4×4 k-mesh): 11 s on 16 vCPUs (AMD EPYC).", "Our DFT code, r²SCAN single point with band energies (9 atoms, 5×5×5 k-mesh, bands at 4 k-points): 7 s on 4 vCPUs (AMD EPYC).", "Our DFT code, r²SCAN DFPT Γ-point phonons, permittivity and Born charges with their ground state (9 atoms, 5×5×5 k-mesh, further k-points of its own for the field's response): 17 s on 16 vCPUs (AMD EPYC).", "pydefect, finite-size charge corrections, 6 runs: 2 to 3 s each on 4 vCPUs, summing to 14 s.", "Its runs, timed or not, include those on the perfect crystal, and the semilocal search for the defect's structures."]}}